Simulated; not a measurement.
{"formula": "CoFeO(BO3)", "space_group": "Pnma", "property": "electronic permittivity and Born charges", "method": {"name": "HSE06 perturbation theory, with the ions held, on the structure from r²SCAN+U (U = 2.3 eV on Co and 2.5 eV on Fe), in its magnetic order", "program": "dft", "known_error": "In our tests of HSE06 on 15 magnetic insulators, beside four in which it gave no value or didn't finish, the electronic permittivity was typically 6% from the measured one, and no crystal's mean error was much over 10%, except in two compounds of Eu, whose values were 20 and 51% too high."}, "notes": ["The indices and the reflectance, at normal incidence, hold well below the gap and above the vibrations, and the polarisability is by Clausius and Mossotti's relation. A single permittivity is a mean over directions, and the single index and the reflectance follow from the mean electronic permittivity. The principal indices are listed lowest first, and the birefringence is their spread.", "Tensors have x along a and y in the plane of a and b, and a Born tensor is that of the atom at its site's listed position, with a row for each direction of the field. An element's sites are numbered in the structure's order.", "The structure's stability wasn't tested in HSE06.", "The remaining notes are on the crystal's structure and ground state.", "In our tests on oxides, the gap in r²SCAN with a U missed measured ones by 0.5 eV on average, and was about as often too wide as too narrow.", "r²SCAN+U can choose the wrong magnetic order, or give one to a crystal that really has none."], "caution": "Some of these results are doubtful; see the notes after them.", "structure": {"cell": {"a": 9.334, "b": 3.114, "c": 9.394}, "sites": [["Co", "4c", 0.1015, 0.25, 0.1855], ["Fe", "4c", 0.1174, 0.25, 0.5679], ["B", "4c", 0.1682, 0.25, 0.8708], ["O", "4c", 0.0077, 0.25, 0.3837], ["O", "4c", 0.0243, 0.25, 0.8703], ["O", "4c", 0.2426, 0.25, 1.0001], ["O", "4c", 0.2447, 0.25, 0.7436]], "relaxed_in": "r²SCAN+U (U = 2.3 eV on Co and 2.5 eV on Fe)", "starting_structure": "a calculated one from the Alexandria database"}, "values": {"electronic_permittivity": 4.2, "refractive_index": 2.05, "principal_refractive_indices": [2.03, 2.045, 2.072], "birefringence": 0.041, "reflectance_below_the_gap": 0.118, "electronic_polarisability_Å3_per_formula_unit": 8.41, "electronic_permittivity_tensor": [[4.29, 0, 0], [0, 4.18, 0], [0, 0, 4.12]], "born_charges_e": [{"site": "Co", "mean": 2.36, "tensor": [[2.5, 0, -0.1], [0, 2.35, 0], [-0.33, 0, 2.24]]}, {"site": "Fe", "mean": 3.5, "tensor": [[3.34, 0, 0.57], [0, 4.19, 0], [0.49, 0, 2.96]]}, {"site": "B", "mean": 2.3, "tensor": [[3.03, 0, 0.49], [0, 0.6, 0], [0.3, 0, 3.27]]}, {"site": "O1", "mean": -2.12, "tensor": [[-1.91, 0, -0.22], [0, -2.57, 0], [-0.06, 0, -1.88]]}, {"site": "O2", "mean": -1.93, "tensor": [[-2.76, 0, -0.22], [0, -1.52, 0], [-0.3, 0, -1.52]]}, {"site": "O3", "mean": -2.13, "tensor": [[-2.17, 0, -0.74], [0, -1.74, 0], [-0.59, 0, -2.47]]}, {"site": "O4", "mean": -1.98, "tensor": [[-2.03, 0, 0.07], [0, -1.32, 0], [0.03, 0, -2.6]]}]}, "ground_state": {"method": "r²SCAN+U", "program": "dft", "energy_above_hull_meV_per_atom": 25, "magnetic_order": "ferrimagnetic"}, "notes_on_the_results": {"notes": ["Where the gap without exact exchange is narrow or closed, as it is here, HSE06's electronic permittivity can be far off.", "The remaining notes are on the crystal's structure and ground state.", "In rougher runs, whose k-points may differ, another magnetic order lies only 1.4 meV per Co or Fe atom above the one that is given, and has a gap in r²SCAN+U that is about 0.4 eV wider."]}, "run_times": {"this_property": ["HSE06 single point (28 atoms, 20 k-points, spin-polarised): 3.0 min on 16 vCPUs (AMD EPYC).", "HSE06 DFPT permittivity and Born charges with their ground state (28 atoms, 20 k-points, further k-points of its own for the field's response, spin-polarised): 17 min on 32 vCPUs (Intel Xeon).", "Together these used 9.6 vCPU-hours."]}}